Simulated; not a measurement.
{"formula": "AgBi2Se3Cl", "space_group": "P2_1/m", "property": "point defect", "of": {"defect": "Sr on Ag's site"}, "method": {"name": "r²SCAN+rVV10 supercell at one k-point, searched from several starting structures in PBEsol, corrected for its size, and set against HSE06's band edges", "program": "VASP 6.6.1, with our DFT code for the band edges and the permittivity, and pydefect 0.10.1 for the correction"}, "notes": ["Charges from +1 to −1 were calculated, in a supercell of 56 atoms whose images lie 11.5 Å apart. There, at one mean-value k-point, away from Γ, VASP relaxed ten defect structures with PBEsol, and then, with r²SCAN+rVV10, the best at each charge that the defect held. A relaxation stops, often at its first step in the second functional, once it is predicted to gain under 4 meV more in the first or 8 meV in the second, and that gain is counted. One that runs out of steps may have up to 50 meV left. The size correction (after Kumagai and Oba) uses a static permittivity of 21 to 115 by axis.", "Cl₂ is taken as no richer than at 1000 K and 1 bar, and all else is at 0 K.", "Only the nearest neighbours are listed, so longer bonds may be left out.", "The remaining notes are on the crystal's structure and ground state.", "r²SCAN+rVV10 puts Cu's and Ag's filled d levels too high, so such a compound's gap is typically 0.6 to 1.1 eV too narrow, and can close.", "With spin–orbit coupling a gap in r²SCAN+rVV10 is usually too narrow, so it needn't be nearer the real one than the gap without."], "caution": "Some of these results are doubtful; see the notes after them.", "values": {"host_band_gap_eV": 1.1, "stable_charges": [1, 0], "transition_levels": [{"charges": "+1/0", "above_valence_band_eV": 1.1, "below_conduction_band_eV": 0.0, "kind": "shallow donor"}], "formation_energy_with_fermi_level_at_valence_band_top_eV": {"+1": 1.02, "0": 2.12}, "formation_energy_with_fermi_level_in_mid_gap_eV": 1.57, "growth_for_these_energies": {"favours_the_defect": "most", "chemical_potentials_from_elements_at_0_K_eV": {"Sr": -5.54, "Ag": 0.0}, "in_equilibrium_with": ["elemental Ag", "solid Bi₂Se₃ from the Materials Project", "solid SrCl₂ from the Materials Project"]}}, "structure": {"cell": {"a": 8.025, "b": 4.105, "c": 11.145, "beta": 104.13}, "sites": [["Ag", "2e", 0.0488, 0.25, 0.4136], ["Bi", "2e", 0.1912, 0.25, 0.9329], ["Bi", "2e", 0.5334, 0.25, 0.3425], ["Se", "2e", 0.0458, 0.25, 0.151], ["Se", "2e", 0.2024, 0.25, 0.6649], ["Se", "2e", 0.69, 0.25, 0.5884], ["Cl", "2e", 0.5948, 0.25, 0.9021]], "relaxed_in": "r²SCAN+rVV10", "starting_structure": "a measured one from the Crystallography Open Database"}, "ground_state": {"method": "r²SCAN+rVV10", "program": "our DFT code", "energy_above_hull_meV_per_atom": 0, "magnetic_order": "none"}, "notes_on_the_results": {"notes": ["Aligned by the mean electrostatic potential, HSE06's valence-band top lies 0.28 eV below r²SCAN+rVV10's, and its conduction-band bottom 0.13 eV above r²SCAN+rVV10's, whose gap is 0.69 eV with the supercell's settings. These values leave out spin–orbit coupling, which narrows the ground state's gap by 0.23 eV. Unless it is said below, a deep level stays put while those edges move, so its depth changes by that edge's shift.", "The level (+1/0) is shallow: no deeper state of its electron was found by a search that began in PBEsol, and a hydrogen-like model with a calculated band mass of 0.29 free-electron masses binds it by under 0.01 eV.", "At a charge of +1, it has 6 Se at 2.96 to 3.04 Å and 2 Ag at 3.37 Å, where Ag had 6 Se at 2.77 to 2.94 Å and 2 Ag at 3.05 Å.", "At a charge of −1 the extra electrons spread widely from each of the search's usual starting structures that settled in PBEsol, whose conduction band lies too low. So four distorted starting structures were relaxed again at a k-point where that band lies 0.26 eV higher. The lowest structure that kept those electrons localised wasn't the best at that charge back at the usual k-point. A DX centre isn't ruled out."], "on_the_method": {"known_error": "Twenty donors' levels were 0.15 eV from measured ones on average, but the seven deeper than 0.1 eV were 0.4 off and the worst 1.4; formation energies were 0.5 eV off for Schottky and Frenkel pairs, nearly all in halides, and a like calculation of neutral oxygen vacancies was 0.8 eV off."}}, "run_times": {"this_property": ["Our DFT code, r²SCAN single point (14 atoms, 30 k-points): 15 s on 4 vCPUs (AMD EPYC).", "Our DFT code, r²SCAN single point (14 atoms, 120 k-points): 10 s on 16 vCPUs (AMD EPYC).", "Our DFT code, r²SCAN single point with band energies, 2 runs (14 atoms, 70 k-points): 16 s (bands at 79 k-points) and 20 s (bands at 134 k-points) on 16 vCPUs (AMD EPYC).", "Our DFT code, r²SCAN single point with band energies, 3 runs (14 atoms, 70 k-points): from 20 s (bands at 5 k-points) to 22 s (bands at 10 k-points) on 4 vCPUs (AMD EPYC), summing to 63 s.", "Our DFT code, HSE06 single point with band energies (14 atoms, 48 k-points, bands at 6 k-points): 5.1 min on 16 vCPUs (AMD EPYC).", "Our DFT code, HSE06 single point (14 atoms, 48 k-points): 3.6 min on 16 vCPUs (AMD EPYC).", "Our DFT code, r²SCAN single point with band energies (14 atoms, 70 k-points, bands at 4 k-points): 19 s on 4 vCPUs (AMD EPYC).", "Our DFT code, r²SCAN DFPT Γ-point phonons, permittivity and Born charges with their ground state (14 atoms, 70 k-points, 270-point k-mesh for the density and further k-points of its own for the field's response): 5.3 min on 16 vCPUs (AMD EPYC).", "Our DFT code, r²SCAN DFPT Γ-point phonons with their ground state (14 atoms, 240 k-points): 2.6 min on 16 vCPUs (AMD EPYC).", "pydefect, finite-size charge corrections, 10 runs: 2 to 4 s each on 4 vCPUs, summing to 32 s.", "Its runs, timed or not, include those on the perfect crystal, and any on an element, but not those behind its hull of competing phases."]}}